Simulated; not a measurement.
{"formula": "HoNi2B2C", "space_group": "I4/mmm", "property": "orbital make-up of the electronic states", "method": {"name": "r²SCAN, with Löwdin's projections of the states", "program": "our DFT code", "known_error": "In our tests on 61 crystals, our DFT code and VASP agreed within 0.05 eV on a centre and 1 point on a share nine times in ten, but another choice of orbitals often changes a share by 10 to 60% of itself, and typically moves a centre by 0.1 eV, or by 0.3 for an early metal's d and 0.7 for a metal's p."}, "notes": ["Our DFT code projects the states on free atoms' orbitals, made orthogonal by Löwdin's method, and our own script averages over energy, so counts and shares are approximate.", "A shell's centre is the mean energy of the middle 80% of its filled states, over all its element's atoms, and its marks are the means around their 10% and 90% points. Its count includes its share of the bonds, so a formally empty shell has one too.", "Energies are from the Fermi level, and states are counted down to −12 eV, or −17 for Ho 5d, B 2p and C 2p. A shell may have gaps between its marks, so its centre is a mean and needn't be a level. Weight in a distant band can pull a mark far out, and the centre too.", "Densities of states are of both spins, and are converged to about 5%, except beside narrow peaks and in dips. Those at the Fermi level are averaged over about 0.1 eV, so beside a steep edge they take in its tail.", "The rest of the states lies in shells that aren't named, such as most elements' outer s, or in no orbital, as between the atoms. Most metals' empty p shells aren't projected on, so their neighbours' counts and shares take in part of that weight.", "The d shell of Ho is wide enough to take in part of the neighbours' states, so its weight in the filled states and at the Fermi level can be too high.", "The remaining notes are on the crystal's structure and ground state.", "Ho is calculated as trivalent, with its 4f electrons held in the core, so their moment and levels are left out. Its PAW file is pslibrary's, regenerated with an added f projector that was set by agreement with VASP."], "structure": {"cell": {"a": 3.5, "c": 10.408}, "sites": [["Ho", "2a", 0, 0, 0], ["Ni", "4d", 0, 0.5, 0.25], ["B", "4e", 0, 0, 0.3568], ["C", "2b", 0, 0, 0.5]], "relaxed_in": "r²SCAN", "starting_structure": "a calculated one from the Materials Project"}, "values": {"filled_shells": {"Ho 5d": {"electrons_per_atom": 2.0, "centre_eV": -4.15, "lower_mark_eV": null, "upper_mark_eV": -0.7}, "Ni 3d": {"electrons_per_atom": 8.8, "centre_eV": -2.64, "lower_mark_eV": -4.8, "upper_mark_eV": -1.4}, "B 2p": {"electrons_per_atom": 2.6, "centre_eV": -4.98, "lower_mark_eV": -9.0, "upper_mark_eV": -2.0}, "C 2p": {"electrons_per_atom": 3.3, "centre_eV": -5.1, "lower_mark_eV": -9.8, "upper_mark_eV": -1.6}}, "states_at_the_fermi_level_per_eV_per_atom": 0.54, "mean_states_per_eV_per_atom_in_ranges_from_the_fermi_level": {"−1.5 to 0 eV": 0.31, "−0.3 to 0 eV": 0.34, "0 to 0.3 eV": 0.54, "0 to 1.5 eV": 0.34}, "shares_at_the_fermi_level_percent": {"Ni 3d": 50, "Ho 5d": 17, "B 2p": 16, "C 2p": 3, "the rest": 14}, "states_at_the_fermi_level_per_eV_per_atom_of_its_element": {"Ho 5d": 0.55, "Ni 3d": 0.82, "B 2p": 0.26, "C 2p": 0.1}}, "ground_state": {"method": "r²SCAN", "program": "our DFT code", "energy_above_hull_meV_per_atom": 0, "magnetic_order_without_4f_moments": "none"}, "notes_on_the_results": {"notes": ["Part of Ho 5d lies far down, among the s bands, which pull its lower mark down to −11.5 eV, so that isn't given as a value.", "Within 1.5 eV of the Fermi level the density of states, per eV and atom and averaged over about 0.1 eV, is highest (1.03) at the lower end of that range. Within 1.5 eV of the Fermi level it is lowest (0.14) at −0.45 eV."]}, "run_times": {"this_property": ["Our DFT code, r²SCAN single point with density of states (6 atoms, 11×11×11 k-mesh, 20×20×20 k-mesh for the density of states): 14 s on 16 vCPUs (AMD EPYC)."]}}